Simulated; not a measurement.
{"formula": "MgZn3(CO3)4", "space_group": "R-3", "property": "orbital make-up of the electronic states", "method": {"name": "r²SCAN, with Löwdin's projections of the states", "program": "our DFT code", "known_error": "In our tests on 61 crystals, our DFT code and VASP agreed within 0.05 eV on a centre and 1 point on a share nine times in ten, but another choice of orbitals often changes a share by 10 to 60% of itself, and typically moves a centre by 0.1 eV, or by 0.3 for an early metal's d and 0.7 for a metal's p."}, "notes": ["Our DFT code projects the states on free atoms' orbitals, made orthogonal by Löwdin's method, and our own script averages over energy, so counts and shares are approximate.", "A shell's centre is the mean energy of the middle 80% of its filled states, over all its element's atoms, and its marks are the means around their 10% and 90% points. Its count includes its share of the bonds, so a formally empty shell has one too.", "What a shell has below the lowest energy that is counted, as in the 2s bands of N, O and F, is left out, so its count can be short.", "In our tests against measurement (in arXiv:1505.05245 and arXiv:2007.11150), r²SCAN put the d states of Zn and Cd 1.6 to 3.2 eV too high.", "Energies are from the valence-band top, and states are counted down to −12 eV, or −17 for Zn 3d. A shell may have gaps between its marks, so its centre is a mean and needn't be a level. Weight in a distant band can pull a mark far out, and the centre too.", "The shares of the highest filled and the lowest empty state are means over any states that are degenerate with them. Those within 0.3 eV can differ, since a flatter band nearby can outweigh that state.", "The remaining notes are on the crystal's structure and ground state.", "The gap in r²SCAN is typically 20 to 30% too narrow, by our tests."], "caution": "Some of these results are doubtful; see the notes after them.", "structure": {"cell": {"a": 4.647, "c": 29.899}, "sites": [["Mg", "3a", 0, 0, 0], ["Zn", "3b", 0, 0, 0.5], ["Zn", "6c", 0, 0, 0.2502], ["C", "6c", 0, 0, 0.125], ["C", "6c", 0, 0, 0.375], ["O", "18f", 0.0003, 0.2767, 0.875], ["O", "18f", 0.0041, 0.7256, 0.6251]], "relaxed_in": "r²SCAN", "starting_structure": "a guess, made by putting other elements into another crystal's structure, and relaxing or resizing it with learned potentials"}, "values": {"filled_shells": {"Zn 3d": {"electrons_per_atom": 10.0, "centre_eV": -4.26, "lower_mark_eV": -5.5, "upper_mark_eV": -2.5}, "C 2p": {"electrons_per_atom": 1.4, "centre_eV": -6.54, "lower_mark_eV": -7.5, "upper_mark_eV": -3.9}, "O 2p": {"electrons_per_atom": 4.9, "centre_eV": -3.73, "lower_mark_eV": -7.9, "upper_mark_eV": -0.9}}, "shares_within_0.3_eV_of_the_valence_band_top_percent": {"O 2p": 88, "Zn 3d": 11, "the rest": 1}, "shares_within_0.3_eV_of_the_conduction_band_bottom_percent": {"C 2p": 32, "O 2p": 16, "the rest": 52}, "shares_of_the_highest_filled_state_percent": {"O 2p": 87, "Zn 3d": 12, "the rest": 1}, "shares_of_the_lowest_empty_state_percent": {"C 2p": 27, "O 2p": 11, "the rest": 62}}, "ground_state": {"method": "r²SCAN", "program": "our DFT code", "energy_above_hull_meV_per_atom": 0, "magnetic_order": "none"}, "notes_on_the_results": {"notes": ["The rest of the states lies in shells that aren't named, such as most elements' outer s, or in no orbital, as between the atoms. At the conduction-band bottom it is so large that the named shells are a poor description. Most metals' empty p shells aren't projected on, so their neighbours' counts and shares take in part of that weight."]}, "run_times": {"this_property": ["Our DFT code, r²SCAN single point with density of states (20 atoms, 7×7×7 k-mesh, 14×14×14 k-mesh for the density of states): 38 s on 16 vCPUs (AMD EPYC)."]}}